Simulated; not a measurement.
{"formula": "KGaH2", "space_group": "Cmcm", "property": "large polarons", "method": {"name": "r²SCAN, by Fröhlich's model and Feynman's solution of it, from the band masses, the Born charges and the vibrations at Γ", "program": "dft", "known_error": "In our tests on six simple semiconductors and halides, the electrons' coupling lay within 20% of the value that follows from measurements in five (listed by Devreese, arXiv:cond-mat/0004497) and was half of it in CuCl (whose measured phonon we took from memory), and holes, edges of d or f bands and compounds of Pb, Bi or Po weren't tested."}, "notes": ["Masses are in electron masses, at the polar phonons' energy from each band edge, and α is the Fröhlich coupling. The model leaves out short-range forces, which can trap a carrier whatever its α.", "Here k is in the reciprocal vectors of the cell that is given.", "The remaining notes are on the crystal's structure and ground state.", "The gap in r²SCAN is typically 20 to 30% too narrow, by our tests."], "caution": "Some of these results are doubtful; see the notes after them.", "values": {"electron_frohlich_coupling": 1.11, "electron_polaron_binding_meV": 42, "electron_polaron_mass_m_e": 0.19, "hole_frohlich_coupling": null, "hole_polaron_binding_meV": null, "hole_polaron_mass_m_e": null, "mean_longitudinal_polar_phonon_meV": 38}, "structure": {"cell": {"a": 5.39, "b": 11.803, "c": 4.522}, "sites": [["K", "4c", 0, 0.1478, 0.25], ["Ga", "4c", 0, 0.4511, 0.25], ["H", "8g", 0.2291, 0.3599, 0.25]], "relaxed_in": "r²SCAN", "starting_structure": "a calculated one from the Materials Cloud three-dimensional crystals database, as copied in the data set Massive Atomic Diversity"}, "ground_state": {"method": "r²SCAN", "program": "dft", "energy_above_hull_meV_per_atom": 0, "magnetic_order": "none"}, "notes_on_the_results": {"notes": ["ε∞ is 5.23 and ε₀ is 8.38, and 1/ε∞ − 1/ε₀, as a mean over directions, is 0.0877. The longitudinal polar modes that screen most lie between 13 and 202 meV. One mean stands for them only roughly.", "Electrons, at the zone-boundary point k = (0, 1, 0): the conductivity mass is 0.15, and α uses ⟨√m⟩² = 0.23. Summed over the polar modes, α is 1.11, and with a mean phonon of 37 meV the length √(ħ/2mω) is 21.2 Å. The polaron is bound by 41.6 meV, and its mass is 0.19. With the band's anisotropy, the coupling adds to the polaron's mass, to first order, as α = 1.33 would in a round band. By direction and band, the masses run from about 0.056 to 0.96 or more, so one mass stands for them only roughly.", "Holes, at Γ: the conductivity mass is 0.32, and α uses ⟨√m⟩² = 0.93. Summed over the polar modes, α is 2.49, and with a mean phonon of 37 meV the length √(ħ/2mω) is 10.6 Å. The polaron is bound by 95.0 meV, and its mass is 0.81. With the band's anisotropy, the coupling adds to the polaron's mass, to first order, as α = 4.47 would in a round band. By direction and band, the masses run from about 0.10 to 19 or more, so one mass stands for them only roughly. The conductivity mass and the polaron's mass are unsure, since they depend on how the band is interpolated and averaged between the calculated directions. The band is no ellipsoid, and by a rough estimate its warping could change the polaron's mass by a tenth to a fifth. None of these numbers for the holes counts as a value, since in r²SCAN another valley at the zone-boundary point k = (0, 1, 0), or a flat stretch of the band, lies within 0.05 eV of their edge, and the model leaves that out.", "Each band within 0.12 eV of an edge is calculated out to 0.4 Å⁻¹ from it, and interpolated smoothly between the calculated directions. The conductivity mass is from the carriers' mean squared speed in those bands, by Boltzmann's weights. Their kT is set to two fifths of the phonons' energy, so that a parabolic band's current would be carried at that energy.", "For the coupling and the range of masses, a band is taken as a parabola in each direction, which understates α and the polaron's mass where it flattens further out. Where it doesn't reach the phonons' energy, the parabola is fitted where it comes nearest to that, and is rough. In the coupling, a split-off band counts by its Boltzmann factor at 300 K, or is left out if it's over 0.04 eV away and flat in some direction. A polaron's mass is the conductivity mass times the factor that Feynman's whole solution gives for the ellipsoid that best fits its band.", "With so narrow a calculated gap, ε∞ and a light band's mass can be far off, and the polarons' values with them."]}, "run_times": {"this_property": ["r²SCAN DFPT Γ-point phonons, permittivity and Born charges with their ground state (8 atoms, 160 k-points, further k-points of its own for the field's response): 39 s on 16 vCPUs (Intel Xeon).", "r²SCAN single point with band energies, 4 runs (8 atoms, 75 k-points): from 7 s (bands at 4 k-points) to 11 s (bands at 56 k-points) on 4 vCPUs (Intel Xeon), summing to 37 s.", "Together these used 13 vCPU-minutes."]}}